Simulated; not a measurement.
{"material": "amorphous Al₇₄P₂₆ oxide", "family": "silicate glasses and oxynitrides", "design": {"base": "Al", "second": "P", "second_percent": 26, "third": null, "third_percent": 0, "fourth": null, "fourth_percent": 0, "nitrogen": 0}, "nominal_atomic_percent": {"Al": 26.81, "O": 63.77, "P": 9.42}, "method": "One cell of this glass, which learned potentials quenched from the melt and DFT then relaxed. One cell's values scatter about the glass's. Springs kept the hot anions from pairing. So fast a quench leaves more disorder than a real glass has, and the composition may really crystallise or unmix. VASP then calculated the cells in r²SCAN+rVV10 at one k-point, without spin. A cell counts as relaxed if no force is over 0.15 eV/Å. A learned potential proposes how the ions follow a strain or a field, and directions in which it slides are pinned. That can leave one cell's modulus a fifth too high. The moduli are Voigt's averages, an upper bound. Neighbours are counted within 1.32 times the cation's usual distance to its three nearest anions, and their means are over the cations. The mean bond length averages each kind of bond's median. The formation energy is from the elements' crystals and molecules, whose runs had their own cutoff and k-meshes, with no correction. The electrons' responses are plain r²SCAN's. The spectrum is of independent electrons on a finer mesh, with the empty bands raised by HSE06's shift. Tauc's line is fitted where α is 30,000 to 200,000 per cm, and no gap is given where it ends well below the cells' lowest transitions. The index is at 633 nm, from ε∞ in a finite field, with that spectrum's dispersion.", "check_against_measurements": {"summary": "Against measurements on dense films and bulk glasses of oxides and oxynitrides, this method's mean error, and its root-mean-square error in a change, were: density 1% low and 5% (45 cases); Young's modulus 18% low and 21% (29 cases); index 1% high and 3% (34 cases); dielectric constant κ 3% low and 37% (76 cases); Tauc gap 13% low and 23% (31 cases, and 1 with no value). Over amorphous materials of all sorts, they were 1% high and 2% for 50 bond lengths, and 1% high and 13% for 53 coordination numbers. No formation energy or thermal conductivity was compared.", "properties": {"density": {"bar": "met", "least_change_taken_as_resolved": "12%"}, "Young's modulus": {"bar": "missed, with an error in a change of 21% (23% among films), against a bar of 11% and 64% for predicting no change", "least_change_taken_as_resolved": "26%"}, "refractive index": {"bar": "missed, with an error in a change of 4.1% among films, against a bar of 3.5% and 19% for predicting no change", "least_change_taken_as_resolved": "7%"}, "dielectric constant κ": {"bar": "missed, with an error in a change of 37% (45% among films), against a bar of 15% and 90% for predicting no change", "least_change_taken_as_resolved": "45%"}, "Tauc gap": {"bar": "missed, with an error in a change of 23%, against a bar of 9% and 39% for predicting no change", "least_change_taken_as_resolved": "26%"}, "mean bond length": {"bar": "missed, with an error in a change of 2.7% among films, against a bar of 2% and 22% for predicting no change", "least_change_taken_as_resolved": "4%"}, "mean coordination number": {"bar": "missed, with an error in a change of 13% (15% among films), against a bar of 10% and 69% for predicting no change", "least_change_taken_as_resolved": "17%"}}}, "atoms_in_the_cell": {"Al": 27, "O": 63, "P": 9}, "density_g_per_cm3": 3.011, "youngs_modulus_gpa": 126.479, "mean_coordination": 4.5, "mean_bond_length_angstrom": 1.754, "formation_energy_ev_per_atom": -2.987, "static_dielectric_constant": 7.246, "refractive_index": 1.622, "tauc_gap_ev": 6.109, "bulk_modulus_gpa": 88.223, "shear_modulus_gpa": 50.148, "electronic_dielectric_constant": 2.596, "hse06_gap_between_levels_at_gamma_ev": 5.788, "failures": [], "structure_from_the_learned_potential": {"cubic_cell_side_angstrom": 10.351, "positions_angstrom": {"Al": [[9.981, 2.125, 3.229], [2.151, 6.488, 3.356], [9.236, 9.516, 6.327], [7.239, 7.81, 5.37], [8.297, 8.947, 1.155], [2.584, 5.652, 7.867], [8.779, 2.87, 0.276], [5.998, 1.053, 1.142], [0.152, 5.614, 9.787], [2.862, 1.464, 0.223], [9.115, 5.123, 4.421], [7.098, 4.801, 9.179], [7.229, 0.14, 3.73], [0.552, 8.289, 1.415], [4.965, 1.924, 6.418], [9.89, 7.74, 4.025], [5.311, 7.329, 7.933], [8.687, 1.767, 8.039], [0.03, 5.106, 2.077], [4.341, 6.769, 5.485], [2.924, 9.653, 1.985], [4.055, 1.484, 3.475], [5.854, 3.66, 1.916], [0.238, 0.743, 0.332], [1.532, 10.011, 4.662], [1.361, 0.094, 7.867], [1.959, 2.012, 5.437]], "O": [[9.691, 1.788, 1.577], [6.994, 2.688, 0.879], [5.082, 3.32, 7.438], [2.28, 8.456, 0.479], [10.101, 3.848, 3.439], [2.146, 3.039, 0.747], [4.216, 4.196, 1.509], [6.231, 8.063, 3.902], [3.501, 5.98, 4.247], [7.917, 8.535, 9.686], [1.589, 5.594, 6.447], [7.909, 9.545, 5.121], [1.73, 8.235, 2.865], [8.674, 5.623, 2.584], [3.731, 2.072, 5.22], [1.967, 5.057, 2.157], [3.077, 4.18, 8.596], [7.627, 5.344, 0.393], [2.905, 0.089, 3.637], [9.362, 6.61, 8.86], [9.411, 1.558, 9.597], [3.898, 6.51, 7.177], [5.415, 10.344, 3.982], [4.329, 8.588, 2.439], [8.069, 3.423, 8.83], [7.667, 3.989, 4.686], [1.659, 1.005, 9.311], [7.251, 10.263, 1.942], [1.889, 6.572, 9.228], [6.011, 0.251, 9.865], [9.603, 4.845, 6.13], [0.476, 4.539, 8.342], [8.392, 8.15, 7.194], [4.133, 7.724, 9.347], [4.846, 0.664, 7.604], [7.271, 7.486, 1.578], [0.729, 1.285, 4.308], [2.837, 2.858, 3.118], [9.455, 8.57, 2.573], [6.94, 6.531, 8.503], [9.963, 4.256, 0.519], [5.97, 6.963, 6.196], [9.959, 9.426, 0.406], [2.016, 0.398, 6.261], [4.028, 8.48, 5.0], [0.433, 6.223, 3.78], [1.695, 0.44, 1.341], [5.562, 2.153, 2.771], [6.29, 5.282, 2.46], [5.384, 4.599, 9.447], [8.57, 6.859, 4.808], [4.138, 0.681, 1.348], [2.075, 8.85, 8.315], [9.967, 0.247, 7.446], [5.969, 8.941, 7.937], [7.329, 0.647, 7.802], [4.265, 2.322, 9.668], [8.734, 2.357, 6.335], [0.263, 6.595, 0.963], [0.206, 8.921, 5.204], [8.298, 1.65, 3.981], [1.133, 3.159, 6.406], [6.427, 1.93, 5.462]], "P": [[7.427, 6.008, 1.753], [4.926, 8.846, 3.805], [2.638, 7.965, 9.424], [6.038, 0.047, 8.366], [4.442, 3.562, 8.818], [0.545, 4.522, 6.807], [8.2, 7.534, 8.618], [7.772, 2.575, 5.194], [2.819, 3.765, 1.892]]}}, "structure_relaxed_by_dft": {"cubic_cell_side_angstrom": 10.358, "positions_angstrom": {"Al": [[9.984, 2.124, 3.227], [2.147, 6.484, 3.359], [9.236, 9.52, 6.334], [7.243, 7.812, 5.371], [8.3, 8.949, 1.154], [2.578, 5.66, 7.875], [8.789, 2.862, 0.271], [6.002, 1.053, 1.136], [0.144, 5.618, 9.789], [2.86, 1.458, 0.229], [9.124, 5.129, 4.418], [7.109, 4.804, 9.189], [7.232, 0.153, 3.731], [0.555, 8.287, 1.408], [4.968, 1.932, 6.415], [9.894, 7.744, 4.027], [5.316, 7.337, 7.947], [8.699, 1.764, 8.042], [0.03, 5.101, 2.072], [4.343, 6.776, 5.499], [2.921, 9.653, 1.991], [4.058, 1.473, 3.478], [5.861, 3.657, 1.918], [0.233, 0.738, 0.332], [1.528, 10.022, 4.673], [1.361, 0.098, 7.873], [1.958, 2.015, 5.434]], "O": [[9.696, 1.784, 1.575], [7.003, 2.689, 0.879], [5.053, 3.32, 7.444], [2.281, 8.467, 0.475], [10.101, 3.847, 3.435], [2.152, 3.037, 0.753], [4.219, 4.193, 1.52], [6.23, 8.061, 3.907], [3.503, 5.992, 4.253], [7.925, 8.538, 9.695], [1.593, 5.601, 6.443], [7.91, 9.552, 5.122], [1.732, 8.226, 2.855], [8.683, 5.625, 2.58], [3.731, 2.069, 5.221], [1.968, 5.047, 2.171], [3.083, 4.206, 8.631], [7.638, 5.36, 0.386], [2.901, 0.082, 3.643], [9.376, 6.629, 8.864], [9.425, 1.556, 9.597], [3.898, 6.519, 7.193], [5.417, 10.347, 3.985], [4.333, 8.6, 2.446], [8.073, 3.42, 8.83], [7.679, 3.994, 4.691], [1.667, 1.005, 9.318], [7.253, 10.269, 1.945], [1.889, 6.592, 9.227], [6.011, 0.261, 9.865], [9.619, 4.847, 6.126], [0.482, 4.557, 8.338], [8.391, 8.159, 7.201], [4.136, 7.739, 9.357], [4.863, 0.67, 7.601], [7.281, 7.487, 1.583], [0.724, 1.286, 4.308], [2.838, 2.849, 3.119], [9.46, 8.562, 2.57], [6.949, 6.535, 8.511], [9.964, 4.256, 0.512], [5.972, 6.981, 6.208], [9.963, 9.427, 0.407], [2.014, 0.405, 6.266], [4.037, 8.488, 5.009], [0.426, 6.223, 3.776], [1.692, 0.433, 1.342], [5.565, 2.15, 2.77], [6.301, 5.282, 2.449], [5.399, 4.588, 9.456], [8.574, 6.859, 4.807], [4.141, 0.677, 1.347], [2.077, 8.867, 8.328], [9.976, 0.246, 7.449], [5.972, 8.949, 7.957], [7.342, 0.639, 7.808], [4.26, 2.326, 9.68], [8.733, 2.355, 6.339], [0.273, 6.59, 0.96], [0.2, 8.926, 5.205], [8.304, 1.657, 3.985], [1.14, 3.169, 6.406], [6.429, 1.948, 5.463]], "P": [[7.438, 6.011, 1.749], [4.931, 8.848, 3.809], [2.642, 7.979, 9.43], [6.048, 0.049, 8.368], [4.439, 3.566, 8.833], [0.55, 4.528, 6.805], [8.204, 7.541, 8.625], [7.778, 2.58, 5.198], [2.823, 3.761, 1.898]]}}, "run_times": ["melt and quench on the learned potential PET-MAD-S 1.6 (with VASP's single points, to correct its pressure), 6 runs (99 to 100 atoms): 3,727 to 7,573 s each on 4 vCPUs (AMD EPYC, Intel Xeon).", "r²SCAN+rVV10 relaxation in VASP, 6 runs (99 to 100 atoms): 205 to 643 s each on 16 vCPUs (AMD EPYC, Intel Xeon).", "r²SCAN response to a field in VASP, 4 runs (99 to 100 atoms): 425 to 1,529 s each on 16 vCPUs (AMD EPYC, Intel Xeon).", "r²SCAN+rVV10 force constants in VASP, 4 runs (99 to 100 atoms): 342 to 653 s each on 16 vCPUs (AMD EPYC, Intel Xeon).", "r²SCAN+rVV10 elastic constants in VASP, 6 runs (99 to 100 atoms): 582 to 946 s each on 16 vCPUs (AMD EPYC, Intel Xeon).", "HSE06 levels in VASP, 4 runs (99 to 100 atoms): 113 to 148 s each on 16 vCPUs (AMD EPYC).", "r²SCAN optical spectrum in VASP, 4 runs (99 to 100 atoms): 308 to 671 s each on 16 vCPUs (AMD EPYC, Intel Xeon).", "r²SCAN response to a field in VASP (again, by damped steps, as the Born charges had missed their sum rule) (100 atoms): 1,189 s on 16 vCPUs (AMD EPYC)."]}